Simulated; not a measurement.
{"formula": "Tl3BiPu2S6", "space_group": "C2/m", "property": "electric field gradients and quadrupole couplings", "method": {"name": "r²SCAN+rVV10", "program": "dft", "known_error": "In our tests on 74 crystals, none a known magnet or with a U, 83 quadrupole couplings lay typically 10% from the measured ones, but small ones can be far off, and in four salts with nearly degenerate d orbitals Fe's Mössbauer splittings were mostly 1.6 to 3 times too large."}, "notes": ["The gradients are for atoms at rest. Vzz is the tensor's principal value of largest size. A coupling is the size of eQVzz/h, for the isotope's tabulated quadrupole moment Q (Stone, IAEA, INDC(NDS)-0833, 2021, and for Bi arXiv:2503.19488). A site's number counts its element's sites in the structure's order. The gradients are calculated with harder PAW data than usual, which can change the gradients at elements other than Bi by about a tenth.", "Spin–orbit coupling is left out, which can move the gradients at and beside Tl, Bi and Pu. In our tests it moved some heavy elements' by next to nothing, and Bi's in Bi₂Se₃ by over half.", "The gradients are those of the magnetic state, whose order, uneven filling of the orbitals or slight distortion can give a site a gradient or an asymmetry that the structure's symmetry forbids. Where it makes a site's atoms differ, the largest is given. An NQR line leaves out the hyperfine field of that order, which would split it.", "The remaining notes are on the crystal's structure and ground state.", "A partly filled 5f shell has several states in r²SCAN, and a calculation can end in one that is up to 0.1 eV per atom above the lowest, with another gap and another ranking of the magnetic orders.", "r²SCAN puts the filled 5f levels of plutonium too high and the empty ones too low, so the real gap may be much wider than r²SCAN's.", "The ground state's two gaps alone don't show whether spin–orbit coupling has inverted the bands.", "With spin–orbit coupling a gap in r²SCAN+rVV10 is usually too narrow, unless the bands are inverted, so it needn't be nearer the real one than the gap without.", "r²SCAN+rVV10 can choose the wrong magnetic order, or give one to a crystal that really has none."], "caution": "The crystal's structure or ground state is in some doubt; see the notes after the results.", "values": {"sites": {"Tl1": {"Vzz_1e21_V_per_m2": -5.57, "asymmetry": 0.35}, "Tl2": {"Vzz_1e21_V_per_m2": -5.52, "asymmetry": 0.23}, "Bi": {"Vzz_1e21_V_per_m2": -7.56, "asymmetry": 0.22, "Vzz_axis": "at 59° to its shortest bond (to S)", "isotope": "209Bi", "quadrupole_coupling_size_MHz": 77.1, "highest_NQR_line_MHz": 12.8}, "Pu": {"Vzz_1e21_V_per_m2": null}, "S1": {"Vzz_1e21_V_per_m2": 6.1, "asymmetry": 0.45, "isotope": "33S", "quadrupole_coupling_size_MHz": 10.2, "highest_NQR_line_MHz": 5.29}, "S2": {"Vzz_1e21_V_per_m2": 5.72, "asymmetry": 0.31, "isotope": "33S", "quadrupole_coupling_size_MHz": 9.6, "highest_NQR_line_MHz": 4.88}}}, "structure": {"cell": {"a": 7.077, "b": 12.419, "c": 7.733, "beta": 108.12}, "sites": [["Tl", "2a", 0, 0, 0], ["Tl", "4g", 0, 0.3329, 0], ["Bi", "2d", 0, 0.5, 0.5], ["Pu", "4h", 0, 0.1665, 0.5], ["S", "4i", 0.2306, 0, 0.7057], ["S", "8j", 0.2367, 0.3323, 0.7046]], "relaxed_in": "r²SCAN+rVV10", "starting_structure": "a calculated one from the Alexandria database"}, "ground_state": {"method": "r²SCAN+rVV10", "program": "dft", "energy_above_hull_meV_per_atom": 0, "magnetic_order": "antiferromagnetic"}, "notes_on_the_results": {"notes": ["In 10²¹ V/m², Vzz comes out as +15.2 (asymmetry 0.30) at Pu. That isn't given as a value, since the f shell may be partly filled, and this calculation can't be relied on for which of its orbitals are filled.", "By Löwdin's projections, Bi's p orbital along the axis of Vzz holds 0.72 electrons, and the two across it 0.68 each on average. These counts move charge from anions to cations, so they compare only between sites with like neighbours, and to about 0.03 electron. In our tests an imbalance of under 0.2 electron followed the gradient poorly.", "The remaining notes are on the crystal's structure and ground state.", "The ground state's moments on plutonium are the spins alone, without the orbital moments that spin–orbit coupling brings. The real moments on plutonium, and their order, may be quite different, or they may vanish."]}, "run_times": {"this_property": ["r²SCAN+rVV10 single point with electric field gradients (24 atoms, 80 k-points, spin-polarised, 800 eV cutoff): 4.3 min on 16 vCPUs (AMD EPYC).", "r²SCAN+rVV10 single point (24 atoms, 80 k-points, spin-polarised): 2.1 min on 16 vCPUs (Intel Xeon).", "Together these used 1.7 vCPU-hours."]}}